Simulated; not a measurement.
{"formula": "BiGaIr2S6", "space_group": "P2_1/m", "property": "point defect", "of": {"defect": "Mg on Ga's site"}, "method": {"name": "HSE06 supercell at one k-point, with the atoms held where r²SCAN left them after a search in PBEsol, and corrected for its size", "program": "VASP 6.6.1, with our DFT code for the band gap and the permittivities, and pydefect 0.10.1 for the correction"}, "notes": ["Charges from +1 to −1 were calculated, in a supercell of 60 atoms whose images lie 10.6 Å apart. There, at one mean-value k-point, away from Γ, VASP relaxed nine defect structures with PBEsol, and then, with r²SCAN, the best at each charge that the defect held. A relaxation stops, often at its first step in the second functional, once it is predicted to gain under 4 meV more in the first or 8 meV in the second, and that gain is counted. One that runs out of steps may have up to 50 meV left. The size correction (after Kumagai and Oba) uses a static permittivity of 13 to 26 by axis.", "Only the nearest neighbours are listed, so longer bonds may be left out."], "caution": "Some of these results are doubtful; see the notes after them.", "values": {"host_band_gap_eV": 1.65, "stable_charges": [0, -1], "transition_levels": [{"charges": "0/-1", "above_valence_band_eV": null, "below_conduction_band_eV": null}]}, "structure": {"cell": {"a": 10.56, "b": 3.683, "c": 11.565, "beta": 116.24}, "sites": [["Bi", "2e", 0.0995, 0.25, 0.372], ["Ga", "2e", 0.6623, 0.25, 0.9211], ["Ir", "2e", 0.2516, 0.25, 0.7526], ["Ir", "2e", 0.4572, 0.25, 0.3532], ["S", "2e", 0.0499, 0.25, 0.7963], ["S", "2e", 0.2537, 0.25, 0.1446], ["S", "2e", 0.4587, 0.25, 0.7228], ["S", "2e", 0.6322, 0.25, 0.5699], ["S", "2e", 0.6399, 0.25, 0.107], ["S", "2e", 0.8554, 0.25, 0.3917]], "relaxed_in": "r²SCAN", "starting_structure": "a calculated one from the Open Quantum Materials Database"}, "ground_state": {"method": "r²SCAN", "program": "our DFT code", "energy_above_hull_meV_per_atom": 28, "magnetic_order": "none"}, "notes_on_the_results": {"notes": ["VASP then ran HSE06 on three of the defect's structures and on the perfect cell, with the atoms held. Those are the states that were stable in r²SCAN or might become so, and the hybrid hasn't tested any other charge. The valence-band top is the perfect cell's highest level, moved by r²SCAN's step from its k-point to the true top, and the gap of 1.6 eV is HSE06's by our DFT code. These values leave out spin–orbit coupling, which narrows the ground state's gap by 0.07 eV.", "A carrier is widely spread in the hybrid. In so small a cell its exchange with itself and the size correction then make its level too deep, so that isn't settled. In our tests such acceptors came out 0.15 to 0.35 eV deeper than measured.", "As the Fermi level rises through the gap, the defect's charge goes from 0 to −1. (0/−1) isn't settled, and came out 0.17 eV above the valence-band top and 1.48 eV below the conduction-band bottom. No positive state was found to be stable in the gap.", "Counting from the valence-band top, the study from r²SCAN's energies, in the same gap, has (0/−1) shallow, about 0.039 eV from the valence-band top by a hydrogen-like model.", "At a charge of −1, it has 4 S at 2.39 to 2.46 Å, where Ga had 4 S at 2.26 to 2.35 Å. At a charge of 0, with one unpaired electron and 40% of the atoms' spin on three Ir and one S, it has 4 S at 2.39 to 2.50 Å, where Ga had 4 S at 2.26 to 2.35 Å.", "In HSE06 some of the charge is in a band at a charge of +1, so that state is left out.", "At a charge of 0 a carrier has a wide orbital, which in so small a cell gains up to 0.11 eV too much by exchange with itself, so it may be bound that much less.", "The remaining notes are on the crystal's structure and ground state.", "Spin–orbit coupling narrows the gap in r²SCAN little, if at all. In our tests on such compounds of Pb, Bi or Po, that gap was typically 20 to 30% narrower than HSE06's, which may itself be too wide."], "on_the_method": {"known_error": "Only two deep acceptors' levels were checked, which were 0.06 and 0.13 eV deeper than measured."}}, "run_times": {"this_property": ["Our DFT code, r²SCAN single point (20 atoms, 24 k-points): 22 s on 4 vCPUs (AMD EPYC).", "Our DFT code, r²SCAN single point (20 atoms, 100 k-points): 16 s on 16 vCPUs (AMD EPYC).", "Our DFT code, HSE06 single point with band energies (20 atoms, 48 k-points, bands at 4 k-points): 3.1 min on 32 vCPUs (AMD EPYC).", "Our DFT code, r²SCAN single point with band energies (20 atoms, 70 k-points, bands at 4 k-points): 10 s on 16 vCPUs (AMD EPYC).", "Our DFT code, r²SCAN DFPT Γ-point phonons, permittivity and Born charges with their ground state (20 atoms, 70 k-points, further k-points of its own for the field's response): 3.5 min on 16 vCPUs (AMD EPYC).", "pydefect, finite-size charge corrections, 12 runs: 2 to 4 s each on 4 vCPUs (AMD EPYC), summing to 32 s.", "Its runs, timed or not, include those on the perfect crystal, and the semilocal search for the defect's structures."]}}